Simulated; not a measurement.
{"formula": "Ra2MgPuO6", "space_group": "Fm-3m", "property": "orbital make-up of the electronic states", "method": {"name": "r²SCAN+U (U = 1 eV on Pu), with Löwdin's projections of the states", "program": "dft", "known_error": "We haven't tested it with a U on an f shell, and without a U another choice of orbitals often changes a share by 10 to 60% of itself, and typically moves a centre by 0.1 eV, or by 0.3 for an early metal's d and 0.7 for a metal's p."}, "notes": ["The DFT code projects the states on free atoms' orbitals, made orthogonal by Löwdin's method, and our own script averages over energy, so counts and shares are approximate.", "A shell's centre is the mean energy of the middle 80% of its filled states, over all its element's atoms, and its marks are the means around their 10% and 90% points. Its count includes its share of the bonds, so a formally empty shell has one too.", "What a shell has below the lowest energy that is counted, as in the 2s bands of N, O and F, is left out, so its count can be short.", "Energies are from the valence-band top, and states are counted down to −12 eV. A shell may have gaps between its marks, so its centre is a mean and needn't be a level. Weight in a distant band can pull a mark far out, and the centre too.", "The U lowers the filled states of the shell that it acts on and raises the empty ones, so these figures depend on its size.", "In reality the 5f states of Pu are much changed by spin–orbit coupling and by correlation, which are left out, so their figures are only a rough guide.", "The shares of the highest filled and the lowest empty state are means over any states that are degenerate with them. Those within 0.3 eV can differ, since a flatter band nearby can outweigh that state.", "The rest of the states lies in shells that aren't named, such as most elements' outer s, or in no orbital, as between the atoms. Most metals' empty p shells aren't projected on, so their neighbours' counts and shares take in part of that weight.", "The empty d shell of Ra is projected on for the shares, and not for the counts.", "The d shells of Ra and Pu are wide enough to take in part of the neighbours' states, so their weight in the filled states can be too high.", "The remaining notes are on the crystal's structure and ground state.", "Nearly all the compounds of Ra from which the hull is built are copies of like elements' compounds, so a missing competing phase is likelier than usual.", "With spin–orbit coupling a gap in r²SCAN+U is usually too narrow, so it needn't be nearer the real one than the gap without.", "r²SCAN+U can choose the wrong magnetic order, or give one to a crystal that really has none."], "caution": "The crystal's structure or ground state is in some doubt; see the notes after the results.", "values": {"filled_shells": {"Pu 6d": {"electrons_per_atom": 1.8, "centre_eV": -3.66, "lower_mark_eV": -8.6, "upper_mark_eV": -2.6}, "Pu 5f": {"electrons_per_atom": 4.7, "centre_eV": -2.12, "lower_mark_eV": -3.1, "upper_mark_eV": -0.5}, "O 2p": {"electrons_per_atom": 4.9, "centre_eV": -2.31, "lower_mark_eV": -3.9, "upper_mark_eV": -0.9}}, "shares_within_0.3_eV_of_the_valence_band_top_percent": {"Pu 5f": 52, "O 2p": 42, "Ra 6d": 4, "the rest": 3}, "shares_within_0.3_eV_of_the_conduction_band_bottom_percent": {"Pu 5f": 78, "O 2p": 17, "Ra 6d": 2, "the rest": 2}, "shares_of_the_highest_filled_state_percent": {"Pu 5f": 50, "O 2p": 45, "Ra 6d": 2, "the rest": 2}, "shares_of_the_lowest_empty_state_percent": {"Pu 5f": 82, "O 2p": 13, "Ra 6d": 3, "the rest": 1}}, "structure": {"cell": {"a": 8.466}, "sites": [["Ra", "8c", 0.25, 0.25, 0.25], ["Mg", "4a", 0, 0, 0], ["Pu", "4b", 0.5, 0.5, 0.5], ["O", "24e", 0.2546, 0, 0]], "relaxed_in": "r²SCAN+U (U = 1 eV on Pu)", "starting_structure": "a guess, made by putting other elements into another crystal's structure, with its cell estimated from like compounds, by learned potentials and a fit to DFT's volumes"}, "ground_state": {"method": "r²SCAN+U", "program": "dft", "energy_above_hull_meV_per_atom": 0, "magnetic_order": "antiferromagnetic"}, "notes_on_the_results": {"notes": ["The remaining notes are on the crystal's structure and ground state.", "The ground state's moments on plutonium are the spins alone, without the orbital moments that spin–orbit coupling brings. The real moments on plutonium, and their order, may be quite different, or they may vanish.", "An order of the f orbitals strains the crystal by up to 0.4%, which is averaged out in the structure that is given.", "The electrons with a U may settle in several states, and this is the lowest that a search found in this cell."]}, "run_times": {"this_property": ["r²SCAN+U single point with density of states, 2 runs (20 atoms, 75 k-points, 700-point k-mesh for the density of states, spin-polarised): 2.7 to 2.9 min each on 16 vCPUs (Intel Xeon).", "Of these, the runs added for the analysis of the shells (methods run: r²SCAN+U) used 46 vCPU-minutes.", "Of these, the runs added for the analysis of the band edges (methods run: r²SCAN+U) used 43 vCPU-minutes.", "A calculation may also rest on runs that weren't added for it."]}}